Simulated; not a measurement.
{"formula": "AcOCl", "space_group": "P4/nmm", "property": "Seebeck coefficient against doping and temperature", "of": {"carriers": "electrons"}, "method": {"name": "Boltzmann equation at a constant relaxation time, on HSE06's bands with spin–orbit coupling, as our own script fitted them to its levels and r²SCAN's", "program": "The DFT code and BoltzTraP2 26.3.1", "known_error": "In our only tests with gaps over 1 eV in r²SCAN, on three oxides and TiCoSb, whose gaps reach 2.2 eV, it fell short of all 14 measured coefficients, typically by a third."}, "notes": ["BoltzTraP2 interpolated the bands from 177 k-points that symmetry leaves distinct, and misses further points near the edges by about 1 meV.", "Each mass is that of one parabolic band with as many electrons and the same conductivity or Seebeck coefficient.", "The values without an axis are for grains of all orientations side by side.", "While one sign of carrier conducts, the coefficient depends on how the relaxation time changes with energy, and not on its length. The second set of values has scattering in proportion to the density of states, which in doped crystals missed measurements by more, nearly always falling short, and sometimes had the wrong sign.", "The highest power factor is sought among the dopings of 10¹⁷ to 10²¹ per cm³ that give the coefficient the carriers' own sign, and leave the Fermi level within 0.5 eV of the gap.", "Doping only moves the Fermi level in the static crystal's bands, which is crude at 10²¹ per cm³. Phonon drag and polarons are left out, and whether the crystal can be so doped or so heated isn't calculated.", "The remaining notes are on the crystal's structure and ground state.", "The gap in r²SCAN is typically 20 to 30% too narrow, by our tests."], "caution": "Some of these results are doubtful; see the notes after them.", "values": {"net_doping_per_cm3": [1e+18, 1e+19, 1e+20, 1e+21], "seebeck_coefficient_microvolt_per_K": {"300 K": [-410, -218, -69, null], "600 K": [-498, -302, -126, null], "900 K": [-551, -354, -170, null]}, "seebeck_coefficient_with_scattering_by_density_of_states_microvolt_per_K": {"300 K": [-363, -178, -45, null], "600 K": [-452, -257, -91, null], "900 K": [-503, -307, -128, null]}, "seebeck_coefficient_by_axis_microvolt_per_K": {"a": {"300 K": [-410, -218, -69, null], "600 K": [-498, -302, -127, null], "900 K": [-552, -355, -170, null]}, "c": {"300 K": [-411, -219, -69, null], "600 K": [-498, -302, -126, null], "900 K": [-551, -354, -170, null]}}, "conductivity_over_relaxation_time_1e18_per_ohm_m_s": {"300 K": [0.055, 0.55, 5.4, null], "600 K": [0.055, 0.54, 5.3, null], "900 K": [0.054, 0.54, 5.3, null]}, "conductivity_over_relaxation_time_by_axis_1e18_per_ohm_m_s": {"a": {"300 K": [0.063, 0.63, 6.2, null], "600 K": [0.063, 0.62, 6.1, null], "900 K": [0.061, 0.61, 6.0, null]}, "c": {"300 K": [0.039, 0.39, 3.8, null], "600 K": [0.039, 0.38, 3.8, null], "900 K": [0.038, 0.38, 3.7, null]}}, "fermi_level_above_the_conduction_band_bottom_eV": {"300 K": [-0.06, 0.01, 0.15, null], "600 K": [-0.17, -0.04, 0.13, null], "900 K": [-0.3, -0.12, 0.11, null]}, "conductivity_mass_in_electron_masses": {"300 K": [0.51, 0.51, 0.52, null], "600 K": [0.52, 0.52, 0.53, null], "900 K": [0.53, 0.53, 0.54, null]}, "seebeck_mass_in_electron_masses": {"300 K": [0.52, 0.52, 0.51, null], "600 K": [0.52, 0.52, 0.52, null], "900 K": [0.52, 0.52, 0.53, null]}, "highest_power_factor_over_relaxation_time_1e10_W_per_m_K2_s": {"300 K": 3.1, "600 K": 8.5, "900 K": 16}, "doping_at_that_power_factor_per_cm3": {"300 K": 3e+19, "600 K": 9e+19, "900 K": 2e+20}, "seebeck_coefficient_at_that_power_factor_microvolt_per_K": {"300 K": -138, "600 K": -131, "900 K": -122}, "gap_of_these_bands_eV": 5.71}, "structure": {"origin_choice": 2, "cell": {"a": 4.258, "c": 7.138}, "sites": [["Ac", "2c", 0.25, 0.25, 0.1775], ["O", "2a", 0.75, 0.25, 0], ["Cl", "2c", 0.25, 0.25, 0.632]], "relaxed_in": "r²SCAN", "starting_structure": "a measured one from the Crystallography Open Database"}, "ground_state": {"method": "r²SCAN", "program": "dft", "energy_above_hull_meV_per_atom": 0, "magnetic_order": "none"}, "notes_on_the_results": {"notes": ["The bands are r²SCAN's, corrected by a fit to HSE06's own levels at 42 k-points. Near the edges the fit misses a point that is left out of it by about 2 meV, on average.", "The bands have a gap of 5.71 eV, against a gap of 4.82 eV in r²SCAN with spin–orbit coupling. HSE06 places f bands only roughly, so these results would be unreliable if the narrow f bands of Ac lay near a band edge, which this calculation doesn't tell.", "Within 0.3 eV of their bottom, the conduction bands have minima at Γ (one valley).", "A null Seebeck coefficient at one doping is where the Fermi level would lie over 0.5 eV beyond the gap, which wasn't calculated."]}, "run_times": {"this_property": ["r²SCAN+SOC single point with band energies, 3 runs (6 atoms, 64 k-points): from 26 s (bands at 12 k-points) to 43 s (bands at 40 k-points) on 4 vCPUs (AMD EPYC), summing to 98 s.", "r²SCAN+SOC single point with band energies (6 atoms, 64 k-points, bands at 163 k-points): 36 s on 16 vCPUs (AMD EPYC).", "Gaussian-process model of a hybrid's correction to the bands, 3 runs: 1 s each on 4 vCPUs (AMD EPYC), summing to 3 s.", "HSE06+SOC single point with band energies, 2 runs (6 atoms, 75 k-points, light settings): 18 min (bands at 12 k-points) and 29 min (bands at 18 k-points) on 32 vCPUs (AMD EPYC).", "BoltzTraP2, band interpolation and Boltzmann transport (6 atoms, 8 bands, 177 irreducible k-points): 6 s on 4 vCPUs (AMD EPYC).", "BoltzTraP2, band interpolation and search for valleys (6 atoms, 8 bands, 177 irreducible k-points): 3 s on 4 vCPUs (AMD EPYC).", "Together these used 26 vCPU-hours."]}}